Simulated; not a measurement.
{"material": "amorphous Ga₃₉Zn₃₉In₂₂ oxide", "nominal_atomic_percent": {"Ga": 16.92, "In": 9.54, "O": 56.62, "Zn": 16.92}, "how_its_cells_were_made": "The learned potential PET-MAD-S 1.6 cooled 6 melts of about 98 atoms (starting temperature 3300 to 3500 K) at 72 to 76 K/ps, with its pressure corrected to DFT's, to 45% of their starting temperature, and then to 300 K in a few ps. VASP, in r²SCAN+rVV10 without spin, then relaxed each glass's atoms and volume at 0 K. Springs kept the hot anions from pairing. So fast a quench leaves more disorder than a real glass has, and the composition may really crystallise or unmix.", "cells": 6, "density": {"method": "The volume that VASP's r²SCAN+rVV10 gave after the learned potential's quench.", "known_error": "It was 4% from the measured density (root mean square) in 45 oxide glasses and dense films.", "g_per_cm3": 5.68}, "thermal_conductivity": {"method": "Calculated by the harmonic theory of Allen and Feldman, in r²SCAN+rVV10 without spin, by our plane-wave PAW DFT code. That relaxed each cell's atoms again at its volume, to 0.003 eV/Å, and found its force constants by perturbation theory, at 500 eV and Γ. They were interpolated to 4×4×4 wavevectors, with the long-ranged forces of the Born charges. A mode's diffusivity sums its couplings to the others by the heat flux, and we gave that sum's delta function a Gaussian's standard deviation of 0.98 to 1 meV, which is four spacings of the lower half of the modes. The modes have Bose–Einstein statistics, and the structure is frozen at every temperature. Anharmonicity, the long free paths of sound waves, any electrons' heat and a film's interfaces are left out.", "known_error": "It usually reads low, and it failed its check on films. For about 55 bulk oxide glasses at room temperature, it gave a median 0.8 of the measured value, and 0.65 to 1.1 for eight in ten. About a quarter of those were measured as diffusivities, which we multiplied by our own heat capacities. For 19 oxide and nitride films the median was 0.8 too, but that range was 0.5 to 1.6, and it predicted the changes between one laboratory's films no better than assuming none. In–Zn and In–Ga–Zn oxides read 0.45 to 0.75, and no oxide of Hf or Zr could be checked. Other temperatures are nearly unchecked, and the cold values can be much lower still, as Si₃N₄'s was at 100 K.", "numerical_tests": "In tests on three to fourteen oxide cells each, other k-points, a higher cutoff or HSE06 moved the value at 300 K by under 2%. Twice the atoms moved Al₂O₃'s by 2%, and SiO₂'s by −1 ± 8%. VASP's force constants, with our own sum, agreed within 3% in two cells.", "cautions": ["Some of these results are doubtful; see the notes after them."], "at_300_k_w_per_m_k": 0.774, "its_standard_error_over_the_cells": 0.01, "by_cell_at_300_k_w_per_m_k": {"1": 0.791, "2": 0.734, "3": 0.796, "4": 0.757, "5": 0.758, "6": 0.804}, "thermal_diffusivity_at_300_k_mm2_per_s": 0.301, "by_temperature_w_per_m_k": {"100 K": 0.458, "150 K": 0.588, "200 K": 0.674, "250 K": 0.733, "300 K": 0.774, "400 K": 0.823, "500 K": 0.85, "600 K": 0.866}, "notes_on_the_results": {"cautions": ["In cell 5, some interpolated modes away from Γ are imaginary, and are left out."]}}, "minimum_thermal_conductivity": {"method": "Cahill and Pohl's formula, for comparison, with the speeds of sound from Voigt's averages of VASP's r²SCAN+rVV10 elastic constants. For those a learned potential proposed how the ions follow a strain.", "known_error": "For about 75 oxides and nitrides, the value at 300 K was a median 1.0 times the measured one, and 0.7 to 1.6 for eight in ten. Such cells' Young's moduli average about a fifth under the measured ones, so the speeds are probably a tenth low.", "longitudinal_and_transverse_speeds_km_per_s": [5.01, 2.52], "at_300_k_w_per_m_k": 0.93, "at_high_temperature_w_per_m_k": 1.0}, "thermodynamics": {"method": "Our harmonic sums over the same r²SCAN+rVV10 modes of our DFT code, at constant volume.", "known_error": "They weren't checked against measurements. They leave out anharmonicity, expansion, the glass transition and the configurational entropy.", "heat_capacity_j_per_g_k": {"100 K": 0.207, "150 K": 0.296, "200 K": 0.364, "250 K": 0.415, "300 K": 0.452, "400 K": 0.499, "500 K": 0.525, "600 K": 0.541}, "vibrational_entropy_at_300_k_j_per_k_and_mole_of_atoms": 21.8, "zero_point_energy_mev_per_atom": 63.5}, "vibrations": {"method": "Our sums over the same harmonic r²SCAN+rVV10 modes and Allen–Feldman diffusivities of our DFT code, with the cells pooled. A participation ratio is 1 where all atoms share a mode's energy equally.", "known_error": "They weren't checked against measurements. In four cells of various glasses, VASP's wavenumbers agreed within about 5 cm⁻¹ (root mean square). So small a cell describes the lowest band poorly, and overstates a localised mode's participation ratio.", "columns": ["per cent of the modes", "their mean diffusivity in mm²/s", "per cent of the conductivity at 300 K", "their mean participation ratio at Γ", "per cent of the infrared intensity at Γ, by the Born charges of every cell"], "by_wavenumber_per_cm": {"0 to 50": [1.9, 0.782, 6.4, 0.18, 0.3], "50 to 100": [9.5, 0.459, 18.4, 0.3, 1.2], "100 to 150": [12.5, 0.411, 21.3, 0.35, 2.5], "150 to 200": [10.1, 0.364, 14.9, 0.39, 3.9], "200 to 250": [8.6, 0.292, 9.7, 0.4, 5.0], "250 to 300": [7.6, 0.217, 6.2, 0.37, 5.4], "300 to 350": [6.5, 0.188, 4.3, 0.3, 7.3], "350 to 400": [5.0, 0.167, 2.7, 0.22, 8.9], "400 to 450": [5.1, 0.186, 2.9, 0.2, 14.8], "450 to 500": [5.8, 0.214, 3.5, 0.22, 14.3], "500 to 550": [5.7, 0.207, 3.1, 0.23, 11.4], "550 to 600": [5.9, 0.19, 2.6, 0.21, 9.0], "600 to 650": [5.4, 0.175, 2.0, 0.18, 6.4], "650 to 700": [4.6, 0.15, 1.3, 0.15, 4.4], "700 to 750": [3.4, 0.086, 0.5, 0.08, 2.7], "750 to 800": [1.9, 0.038, 0.1, 0.04, 1.9], "800 to 850": [0.4, 0.02, 0.0, 0.02, 0.4]}}, "dielectric_response": {"method": "Perturbation theory in r²SCAN+rVV10 by our DFT code, on a shifted 2×2×2 mesh, with the ions' part from the harmonic modes at Γ. One soft mode can dominate that part in a cell, so these are medians over every cell.", "known_error": "These weren't themselves checked against measurements. In 356 oxide cells both constants were a median 2% above those of a method in VASP, whose static constant erred by about 25% against measured oxides. That one was 1.6 to 1.8 times too high for five of nine films with much La or Zr, and only 0.4 to 0.6 of the four highest measured constants, those of Nb₂O₅, SrTa₂O₆, LaLuO₃ and a bismuth borate.", "electronic_dielectric_constant": 3.95, "static_dielectric_constant": 14.1, "mean_born_charges_e": {"Ga": 2.87, "In": 3.19, "O": -2.03, "Zn": 2.11}}, "run_times": ["r²SCAN+rVV10 relaxation, perturbation theory with a field and Allen–Feldman sums in our DFT code, 6 runs (97 to 99 atoms): 576 to 712 s each on 16 vCPUs (AMD EPYC)."]}